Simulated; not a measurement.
{"formula": "YPdAl", "space_group": "P-62m", "property": "pair of antisites", "of": {"defect": "Al and Pd on each other's sites", "charge": 0}, "method": {"name": "r²SCAN supercell, relaxed in a fixed cell", "program": "dft", "known_error": "It wasn't checked against measurement; in our tests larger cells changed it by up to 0.52 eV, and may change it by more where the two atoms aren't neighbours or leave their sites."}, "notes": ["Two nearby atoms of unlike elements, from among Al, Pd and Y, were exchanged in a supercell of 54 atoms that repeats every 10.9 Å, and all atoms were relaxed in the fixed cell.", "An element's sites are numbered in the order in which the structure lists them.", "The remaining notes are on the crystal's structure and ground state.", "A real form can lie above another if it is made at high pressure or temperature. DFT can also misrank two forms, as r²SCAN puts rutile above anatase, and hcp Co above bcc."], "caution": "The crystal's structure or ground state is in some doubt; see the notes after the results.", "values": {"energy_to_exchange_two_nearby_atoms_eV": 0.94}, "structure": {"cell": {"a": 7.082, "c": 4.112}, "sites": [["Y", "3f", 0.4155, 0, 0], ["Pd", "1a", 0, 0, 0], ["Pd", "2d", "1/3", "2/3", 0.5], ["Al", "3g", 0.7661, 0, 0.5]], "relaxed_in": "r²SCAN", "starting_structure": "a calculated one from the Materials Project"}, "ground_state": {"method": "r²SCAN", "program": "dft", "energy_above_hull_meV_per_atom": 15, "magnetic_order": "none"}, "notes_on_the_results": {"notes": ["The cheapest pair that stays exchanged is Al–Pd2 (2.78 Å), whose exchange takes 0.94 eV.", "The mean distance to the atoms that were nearest to each site goes from 2.76 to 2.83 Å with Pd on Al's site (3 Pd and 3 Al, which end at 2.57 to 3.02 Å) and from 2.90 to 2.91 Å with Al on Pd2's site (6 Y, 1 Pd and 2 Al, which end at 2.57 to 3.04 Å).", "A learned potential (PET-OMat) gave DFT its first guesses, and found no other low minimum by pushing the atoms around this pair, leaving aside any in which it goes back. Also relaxed: Al–Pd1 (2.64 Å), 0.15 eV higher; Al–Y (3.22 Å), 0.76 eV higher; Al–Y (3.28 Å), 1.00 eV higher; Pd2–Y (5.44 Å), 3.16 eV higher; Pd1–Y (4.14 Å), 3.58 eV higher; Pd2–Y (6.17 Å), 4.32 eV higher. Part of that comparison is only on the relaxation's coarser k-points. Pd1–Y (2.94 Å) and Pd2–Y (2.96 Å) don't count, since on relaxing one of the two atoms goes back to its own site.", "The remaining notes are on the crystal's structure and ground state.", "The crystal lies 15 meV per atom above another structure of this formula, one from the Materials Project in space group Pnma."]}, "run_times": {"this_property": ["The learned potential PET-OMat, relaxations of a supercell with an antisite pair, 2 runs (54 atoms): 42 s (3 defect positions) and 44 s (6 defect positions) on 16 vCPUs (AMD EPYC).", "r²SCAN relaxation in a fixed cell, 12 runs (54 atoms, 3×3×3 k-mesh): from 69 s (5 steps) to 5.0 min (17 steps) on 16 vCPUs (Intel Xeon), summing to 32 min.", "r²SCAN single point, 23 runs: from 58 s (9 atoms, 1,050 k-points) to 12 min (54 atoms, 3×3×3 k-mesh, spin-polarised) on 16 vCPUs, summing to 2.1 h.", "r²SCAN single point (9 atoms, 162 k-points): 22 s on 4 vCPUs (Intel Xeon).", "Together these used 43 vCPU-hours.", "Its runs, timed or not, include those on the perfect crystal."]}}